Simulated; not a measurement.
{"formula": "Cs2KMnF6", "space_group": "I4/mmm", "property": "electronic permittivity and Born charges", "method": {"name": "HSE06 perturbation theory, with the ions held, on the structure from r²SCAN+U (U = 1.7 eV on Mn), in its magnetic order", "program": "dft", "known_error": "In our tests of HSE06 on 15 magnetic insulators, beside four in which it gave no value or didn't finish, the electronic permittivity was typically 6% from the measured one, and no crystal's mean error was much over 10%, except in two compounds of Eu, whose values were 20 and 51% too high."}, "notes": ["The indices and the reflectance, at normal incidence, hold well below the gap and above the vibrations, and the polarisability is by Clausius and Mossotti's relation. A single permittivity is a mean over directions, and the single index and the reflectance follow from the mean electronic permittivity. The principal indices are listed lowest first, and the birefringence is their spread.", "Tensors have x along a and y in the plane of a and b, and a Born tensor is that of the atom at its site's listed position, with a row for each direction of the field. An element's sites are numbered in the structure's order.", "The structure's stability wasn't tested in HSE06.", "The remaining notes are on the crystal's structure and ground state.", "In our tests on five chlorides and bromides, the gap in r²SCAN with a U was up to 1.5 eV too narrow. We have tested no fluoride, whose gap may be several eV too narrow.", "r²SCAN+U can choose the wrong magnetic order, or give one to a crystal that really has none."], "caution": "The crystal's structure or ground state is in some doubt; see the notes after the results.", "values": {"electronic_permittivity": 2.25, "refractive_index": 1.5, "principal_refractive_indices": [1.479, 1.509, 1.509], "birefringence": 0.03, "reflectance_below_the_gap": 0.04, "electronic_polarisability_Å3_per_formula_unit": 12.9, "electronic_permittivity_tensor": [[2.28, 0, 0], [0, 2.28, 0], [0, 0, 2.19]], "born_charges_e": [{"site": "Cs", "mean": 1.33, "tensor": [[1.36, 0, 0], [0, 1.36, 0], [0, 0, 1.26]]}, {"site": "K", "mean": 1.3}, {"site": "Mn", "mean": 2.98, "tensor": [[3.08, 0, 0], [0, 3.08, 0], [0, 0, 2.79]]}, {"site": "F1", "mean": -1.22, "tensor": [[-1.06, 0, 0], [0, -1.06, 0], [0, 0, -1.53]]}, {"site": "F2", "mean": -1.12, "tensor": [[-1.24, -0.45, 0], [-0.45, -1.24, 0], [0, 0, -0.89]]}]}, "structure": {"cell": {"a": 6.293, "c": 9.332}, "sites": [["Cs", "4d", 0, 0.5, 0.25], ["K", "2a", 0, 0, 0], ["Mn", "2b", 0, 0, 0.5], ["F", "4e", 0, 0, 0.2743], ["F", "8h", 0.2893, 0.2893, 0]], "relaxed_in": "r²SCAN+U (U = 1.7 eV on Mn)", "starting_structure": "a calculated one from the Materials Project"}, "ground_state": {"method": "r²SCAN+U", "program": "dft", "energy_above_hull_meV_per_atom": 0, "magnetic_order": "ferromagnetic", "kind_of_order_is_decided_in_this_method": false}, "notes_on_the_results": {"notes": ["The remaining notes are on the crystal's structure and ground state.", "The magnetic order is undecided, since the lowest states are too close to rank with confidence."]}, "run_times": {"this_property": ["HSE06 single point (10 atoms, 3×3×3 k-mesh, spin-polarised): 45 s on 16 vCPUs (AMD EPYC).", "HSE06 DFPT permittivity and Born charges with their ground state (10 atoms, 3×3×3 k-mesh, further k-points of its own for the field's response, spin-polarised): 2.8 min on 16 vCPUs (Intel Xeon).", "Together these used 56 vCPU-minutes."]}}